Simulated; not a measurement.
{"formula": "EuOsO4", "space_group": "P-1", "property": "Mössbauer parameters", "of": {"nucleus": "151Eu"}, "method": {"name": "r²SCAN", "program": "dft", "known_error": "In our tests its isomer shifts missed 26 measured ones by 1.3 mm/s on average, of a range of 14."}, "notes": ["The parameters are for atoms at rest. Velocities are for the γ ray of 21.54 keV. The coupling is eQVzz, for the ground level's tabulated quadrupole moment Q of +903 mb (Stone, IAEA, INDC(NDS)-0833, 2021). A site's number counts its element's sites in the structure's order.", "The isomer shift is against EuF₃, from the density at the nucleus by a straight line that is fitted to the measured shifts of 26 sites. It spreads the shifts of Eu(II) about half as widely again as they are measured. For Eu(III) it has held only in oxides and a fluoride. Beside Cl and Br, r²SCAN left that ion partly divalent, and its shift 4 mm/s too low. We haven't compared this nucleus's calculated couplings with measured ones.", "Spin–orbit coupling is left out, which can move the gradients at and beside Eu and Os. In our tests it moved some heavy elements' by next to nothing, and Bi's in Bi₂Se₃ by over half.", "The gradients are those of the magnetic state, whose order, uneven filling of the orbitals or slight distortion can give a site a gradient or an asymmetry that the structure's symmetry forbids.", "In a metal, Eu that is really trivalent or of intermediate valence can come out too nearly divalent, with a shift that is several mm/s too low.", "The remaining notes are on the crystal's structure and ground state.", "r²SCAN can make the volume of a compound of divalent Eu 5% too small. It also binds trivalent Eu too weakly, by about 0.6 eV for each Eu atom beyond its usual error, in our test against measurement.", "r²SCAN can give a metal moments that are too large, or that the real one lacks, and can choose the wrong order."], "caution": "The crystal's structure or ground state is in some doubt; see the notes after the results.", "values": {"sites": {"Eu1": {"isomer_shift_mm_per_s": -1.4, "quadrupole_coupling_mm_per_s": null}, "Eu2": {"isomer_shift_mm_per_s": -1.6, "quadrupole_coupling_mm_per_s": null}}, "mean_isomer_shift_mm_per_s": -1.5}, "structure": {"cell": {"a": 5.448, "b": 7.51, "c": 7.614, "alpha": 78.67, "beta": 86.77, "gamma": 89.87}, "sites": [["Eu", "2i", 0.2037, 0.4036, 0.318], ["Eu", "2i", 0.2601, 0.8979, 0.3685], ["Os", "2i", 0.2458, 0.2952, 0.8308], ["Os", "2i", 0.2814, 0.7982, 0.8335], ["O", "2i", 0.024, 0.8698, 0.6664], ["O", "2i", 0.0547, 0.3253, 0.6177], ["O", "2i", 0.0588, 0.7859, 0.0405], ["O", "2i", 0.1746, 0.5496, 0.8299], ["O", "2i", 0.3565, 0.0507, 0.8258], ["O", "2i", 0.4189, 0.2897, 0.0479], ["O", "2i", 0.465, 0.635, 0.3132], ["O", "2i", 0.4985, 0.1765, 0.3835]], "relaxed_in": "r²SCAN", "starting_structure": "a guess, made by putting other elements into another crystal's structure, and relaxing or resizing it with learned potentials"}, "ground_state": {"method": "r²SCAN", "program": "dft", "energy_above_hull_meV_per_atom": 0, "magnetic_order": "ferrimagnetic", "kind_of_order_is_decided_in_this_method": false}, "notes_on_the_results": {"notes": ["At Eu1 the calculation gives a quadrupole coupling eQVzz of +12.93 mm/s, from Vzz = +10.3 towards a neighbouring O and η = 0.25, with Vzz in 10²¹ V/m².", "At Eu2 the calculation gives a quadrupole coupling eQVzz of +20.56 mm/s, from Vzz = +16.4 at 82° to its shortest bond (to O) and η = 0.87, with Vzz in 10²¹ V/m².", "No quadrupole coupling is given as a value, since the f shell isn't half full, and this calculation can't be relied on for which of its orbitals are filled.", "No hyperfine field is given, since in our tests at Eu and Gd its contact part was 3 to 8 times the whole measured field.", "The remaining notes are on the crystal's structure and ground state.", "The crystal's relaxation moved far from the starting structure.", "The crystal's relaxation began in space group P2_1/c with 24 atoms in the primitive cell, and didn't keep that symmetry.", "Its Eu has a moment of about 6 μB, which marks it as trivalent, or nearly so. The real trivalent ion has no moment in its ground state, since its orbital moment, which is left out here, cancels its spin. r²SCAN also puts its one empty majority-spin 4f level at or just above the Fermi level, which closes any real gap or makes it far too narrow.", "The magnetic order is undecided, since the lowest states are too close to rank with confidence.", "r²SCAN puts europium's filled 4f states too high, which often closes a gap, and then makes its magnetic order unreliable. In that functional the crystal's electrons nearly fill whole bands, so the real one may well be a semiconductor.", "The ground state leaves out spin–orbit coupling, which is strong on Os, and can change or remove the moments, and with them the order and any gap.", "A further run with spin–orbit coupling ended with markedly other moments than the ground state's, which may or may not be the coupling's doing."]}, "run_times": {"this_property": ["r²SCAN single point with electric field gradients, 2 runs (24 atoms, spin-polarised): 5.6 min (300 k-points) and 18 min (648 k-points) on 16 vCPUs."]}}